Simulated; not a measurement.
{"formula": "NiMnSe2", "space_group": "P-4m2", "property": "relaxed structure and formation energy", "method": {"name": "r²SCAN+rVV10", "program": "dft", "known_error": "On layered crystals in our tests, it missed measured formation enthalpies by 0.08 eV per atom and volumes by 1.9% on average. Its competing phases and elements may have used any of our builds. Put on one zero, their energies agreed within 0.13 meV per atom in nine of ten, but about one magnetic run in fifty ended in another state."}, "notes": ["A learned potential took the relaxation's first steps, and DFT finished it. No distortion of lower symmetry was looked for, except any that an order of spins or orbitals brings, so the crystal may be unstable against one.", "The hull is built from a list of measured and predicted phases of these elements, in the same method. Most of those were relaxed by a learned potential and then loosely by DFT, which in a few left the potential's cell as it was.", "In our tests the cohesive energies of 22 transition metals missed by 0.4 eV per atom on average, and a compound carries its elements' errors in proportion.", "The states at the Fermi level are averaged over about 0.1 eV.", "Without a U, r²SCAN+rVV10 can turn an insulating sulfide or selenide with moments into a metal, as r²SCAN did GaV₄S₈ in our tests, though most such metals had no gap in HSE06 either.", "r²SCAN+rVV10 can give a metal moments that are too large, or that the real one lacks, and can choose the wrong order."], "caution": "Some of these results are doubtful; see the notes after them.", "values": {"formation_energy_eV_per_atom": -0.499, "energy_above_hull_meV_per_atom": 146, "cohesive_energy_eV_per_atom": 3.94, "band_gap_eV": 0.0, "states_at_fermi_level_per_eV_per_atom": 0.55, "unenhanced_sommerfeld_coefficient_mJ_per_K2_per_mol_of_atoms": 1.31, "density_g_per_cm3": 5.42, "volume_Å3_per_atom": 20.79, "magnetic_order": "ferrimagnetic", "kind_of_order_is_decided_in_this_method": false, "net_moment_μB_per_formula_unit": 3.0, "dimensions_of_bonding": 2, "is_polar": false, "nearest_neighbours_Å": {"Mn–Se": 2.42, "Ni–Se": 2.42}, "neighbours": {"Ni": "4 Se at 2.42 Å and 4 Mn at 2.82 Å [NiSe₄ tetrahedron]", "Mn": "4 Se at 2.42 Å and 4 Ni at 2.82 Å [MnSe₄ tetrahedron]", "Se": "2 Ni at 2.42 Å and 2 Mn at 2.42 Å"}, "shortest_distances_of_other_pairs_Å": {"Ni–Ni": 3.99, "Mn–Mn": 3.99}, "lowest_mixture_of_other_formulas": [{"formula": "MnSe", "space_group": "P6_3/mmc", "share_of_atoms": 0.5, "formation_energy_eV_per_atom": -0.93, "structure_is_from": "the Materials Project"}, {"formula": "NiSe", "space_group": "P6_3/mmc", "share_of_atoms": 0.5, "formation_energy_eV_per_atom": -0.36, "structure_is_from": "the Materials Project"}], "energy_above_that_mixture_meV_per_atom": 146}, "structure": {"cell": {"a": 3.993, "c": 5.215}, "sites": [["Ni", "1a", 0, 0, 0], ["Mn", "1b", 0.5, 0.5, 0], ["Se", "2g", 0, 0.5, 0.2618]], "relaxed_in": "r²SCAN+rVV10", "before_relaxation": {"source": "a calculated one from the Alexandria database", "space_group": "P-4m2", "cell": {"a": 3.697, "c": 5.91}, "sites": [["Ni", "1a", 0, 0, 0], ["Mn", "1b", 0.5, 0.5, 0], ["Se", "2g", 0, 0.5, 0.2413]]}}, "notes_on_the_results": {"notes": ["The crystal's relaxation moved far from the starting structure.", "Through its 4 Se, Ni shares edges with 4 Mn, and corners with 4 Ni (Ni–Se–Ni 111°). Through its 4 Se, Mn shares edges with 4 Ni, and corners with 4 Mn (Mn–Se–Mn 111°).", "The strongest bonds, judged by their lengths, form layers, and the shortest contact between those is Se–Se at 3.76 Å.", "The formation energy is relative to ferromagnetic fcc Ni, antiferromagnetic δ-Mn (lower in r²SCAN+rVV10 than its usual form) and trigonal Se.", "Another structure of this formula, one from the Materials Project in space group P-3m1, lies 141 meV per atom below the crystal. That structure has a formation energy of −0.640 eV per atom and 17.5 Å³ per atom, and is listed with 4 atoms in its primitive cell. On its own mesh of k-points, that structure's gap is 0.3 eV in r²SCAN+rVV10 (a full calculation may find another magnetic order, and a gap that differs by about 1 eV).", "The magnetic order is undecided, since the lowest states are too close to rank with confidence."]}, "run_times": {"relaxation_and_ground_state": ["The learned potential PET-OMat, first guess at the structure, which DFT may not use (4 atoms): 10 s on 4 vCPUs (Intel Xeon).", "r²SCAN+rVV10 single point, 3 runs (4 atoms, spin-polarised): from 25 s (384 k-points, light settings) to 42 s (392 k-points, light settings) on 4 vCPUs, summing to 96 s.", "r²SCAN+rVV10 relaxation (4 atoms, 490 k-points, spin-polarised, 9 steps): 52 s on 4 vCPUs (AMD EPYC).", "r²SCAN+rVV10 relaxation, 8 runs (spin-polarised): from 11 s (4 atoms, 490 k-points, 2 steps) to 60 s (16 atoms, 648 k-points, 4 steps) on 16 vCPUs (AMD EPYC), summing to 5.0 min.", "r²SCAN+rVV10 single point, 17 runs (spin-polarised, light settings): from 11 s (4 atoms, 150 k-points) to 26 s (8 atoms, 196 k-points) on 4 vCPUs, summing to 4.8 min.", "r²SCAN+rVV10 single point, 6 runs (spin-polarised, light settings): from 9 s (8 atoms, 192 k-points) to 17 s (16 atoms, 128 k-points) on 16 vCPUs (AMD EPYC), summing to 77 s.", "r²SCAN+rVV10 single point with band energies, 2 runs (4 atoms, 2,592 k-points, spin-polarised): 16 s (bands at 22 k-points) and 17 s (bands at 258 k-points) on 16 vCPUs (AMD EPYC).", "Together these used 2.3 vCPU-hours."]}}